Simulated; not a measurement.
{"formula": "PbTe", "space_group": "Fm-3m", "property": "point defect", "of": {"defect": "Li on Pb's site"}, "method": {"name": "r²SCAN+rVV10 supercell at one k-point, searched from several starting structures in PBEsol, corrected for its size, and set against HSE06's band edges, with the energies of the states that are stable or nearly so from a larger supercell of 128 atoms", "program": "VASP 6.6.1, with our DFT code for the band edges and the permittivity, and pydefect 0.10.1 for the correction", "known_error": "Twenty-four acceptors' levels were 0.26 eV from measured ones on average, and mostly too deep; formation energies were 0.5 eV off for Schottky and Frenkel pairs, nearly all in halides, and a like calculation of neutral oxygen vacancies was 0.8 eV off; those tests had no larger supercell, with which 21 acceptors' error fell from 0.22 to 0.16 eV."}, "notes": ["Charges from +1 to −1 were calculated, in a supercell of 54 atoms whose images lie 13.8 Å apart. There, at one mean-value k-point, away from Γ, VASP relaxed eight defect structures with PBEsol, and then, with r²SCAN+rVV10, the best at each charge that the defect held. A relaxation stops, often at its first step in the second functional, once it is predicted to gain under 4 meV more in the first or 8 meV in the second, and that gain is counted. One that runs out of steps may have up to 50 meV left. The size correction (after Kumagai and Oba) uses a static permittivity of over 200.", "The remaining notes are on the crystal's structure and ground state.", "The ground state's two gaps alone don't show whether spin–orbit coupling has inverted the bands.", "Without spin–orbit coupling, the gap in r²SCAN+rVV10 of a compound of Pb, Bi or Po can be far wider than the real one, as it is in PbTe and Bi₂Te₃.", "With spin–orbit coupling a gap in r²SCAN+rVV10 is usually too narrow, unless the bands are inverted, so it needn't be nearer the real one than the gap without."], "caution": "Some of these results are doubtful; see the notes after them.", "values": {"host_band_gap_eV": 1.15, "stable_charges": [0, -1], "transition_levels": [{"charges": "0/-1", "above_valence_band_eV": 0.0, "below_conduction_band_eV": 1.15, "kind": "shallow acceptor"}], "formation_energy_with_fermi_level_at_valence_band_top_eV": {"+1": 1.12, "0": 0.52, "-1": 0.52}, "formation_energy_with_fermi_level_in_mid_gap_eV": -0.05, "growth_for_these_energies": {"favours_the_defect": "most", "chemical_potentials_from_elements_at_0_K_eV": {"Li": -1.77, "Pb": -0.98}, "in_equilibrium_with": ["elemental Te", "solid Li₂Te from the Materials Project"]}}, "structure": {"cell": {"a": 6.492}, "sites": [["Pb", "4a", 0, 0, 0], ["Te", "4b", 0.5, 0.5, 0.5]], "relaxed_in": "r²SCAN+rVV10", "starting_structure": "a measured one from the Crystallography Open Database"}, "ground_state": {"method": "r²SCAN+rVV10", "program": "our DFT code", "energy_above_hull_meV_per_atom": 0, "magnetic_order": "none"}, "notes_on_the_results": {"notes": ["Aligned by the mean electrostatic potential, HSE06's valence-band top lies 0.13 eV below r²SCAN+rVV10's, and its conduction-band bottom 0.01 eV above r²SCAN+rVV10's, whose gap is 1.02 eV with the supercell's settings. These values leave out spin–orbit coupling, which narrows the ground state's gap by 0.93 eV. Unless it is said below, a deep level stays put while those edges move, so its depth changes by that edge's shift.", "With r²SCAN+rVV10, VASP also relaxed the states that are stable or nearly so in a larger supercell, of 128 atoms whose images lie 18.4 Å apart, and corrected them likewise. That changed their energies by +0.01 eV at −1. The results include those changes, while the structures and any other state's energy are the first cell's. Counting from the valence-band top, the first cell alone gave (0/−1) shallow, under 0.01 eV from the valence-band top by a hydrogen-like model.", "The level (0/−1) is shallow: no deeper state of its hole was found by a search that began in PBEsol, and a hydrogen-like model with a calculated band mass of 0.15 free-electron masses binds it by under 0.01 eV. No positive state was found to be stable in the gap (though the crossing (+1/−1) lies only 0.30 eV inside the valence band).", "At a charge of −1, it has 6 Te at 3.14 to 3.23 Å, where Pb had 6 Te at 3.25 Å.", "At a charge of +1 it or the atoms near it can rearrange, but the best such structure that was found misses being stable by 0.60 eV where it comes nearest: it has 6 Te at 2.87 to 3.34 Å, where Pb had 6 Te at 3.25 Å, and lies 0.6 Å off the site, and 2 Te atoms have moved 0.9 Å towards the defect's site.", "With the Fermi level less than 0.63 eV below the conduction-band bottom its energy is below zero, so it would form until it had pushed the Fermi level back.", "Places off the site weren't searched at a charge of −1, and so small an ion may lie lower at one. Only the nearest neighbours are listed, so longer bonds may be left out."]}, "run_times": {"this_property": ["Our DFT code, r²SCAN single point, 2 runs (2 atoms): 3 s (8×8×8 k-mesh) and 6 s (5×5×5 k-mesh) on 4 vCPUs (Intel Xeon).", "Our DFT code, r²SCAN single point with band energies, 3 runs (2 atoms): from 3 s (5×5×5 k-mesh, bands at 47 k-points) to 5 s (5×5×5 k-mesh, bands at 13 k-points) on 4 vCPUs, summing to 12 s.", "Our DFT code, HSE06 single point with band energies (2 atoms, 6×6×6 k-mesh, bands at 1 k-point): 8 s on 16 vCPUs (AMD EPYC).", "Our DFT code, r²SCAN DFPT Γ-point phonons, permittivity and Born charges with their ground state (2 atoms, 7×7×7 k-mesh, 11×11×11 k-mesh for the density and further k-points of its own for the field's response): 38 s on 4 vCPUs (AMD EPYC).", "Our DFT code, r²SCAN DFPT Γ-point phonons with their ground state (2 atoms, 11×11×11 k-mesh): 12 s on 4 vCPUs (AMD EPYC).", "pydefect, finite-size charge corrections, 8 runs: 1 to 2 s each on 4 vCPUs, summing to 15 s.", "Its runs, timed or not, include those on the perfect crystal, and any on an element, but not those behind its hull of competing phases."]}}